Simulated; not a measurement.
{"formula": "BaPtSn3", "space_group": "I4mm", "property": "phonon-limited electrical resistivity", "method": {"name": "Harmonic phonons and their coupling to the electrons by linear response in r²SCAN, without spin–orbit coupling, and then the Boltzmann equation, whose result our own script scales to the converged plasma energy", "program": "dft", "known_error": "In our tests it gave 0.35 to 1.6 times the measured resistivities of 37 compounds, and typically 0.85 times."}, "notes": ["The mesh of phonons stands for a supercell 11 Å wide. The electrons' smearing of 0.4 eV, with which the phonons were calculated, can hide a weak charge-density wave. For the sums over the Fermi surface, the phonons and their coupling were interpolated onto a much denser mesh.", "The resistivity that is given without an axis is the inverse of the conductivity's mean over directions, the mean free path is a mean too, and the plasma energy a root mean square.", "Spin–orbit coupling is left out, which may matter with Pt.", "In our tests on 20 superconductors, λ in r²SCAN was typically 1.5 times the value inferred from experiment."], "caution": "Some of these results are doubtful; see the notes after them.", "structure": {"cell": {"a": 4.937, "c": 11.144}, "sites": [["Ba", "2a", 0, 0, 0], ["Pt", "2a", 0, 0, 0.3474], ["Sn", "2a", 0, 0, 0.5851], ["Sn", "4b", 0, 0.5, 0.2486]], "relaxed_in": "r²SCAN", "starting_structure": "a calculated one from the Materials Project"}, "values": {"resistivity_300K_microohm_cm": 22, "resistivity_by_axis_300K_microohm_cm": {"a": 20, "c": 27}, "resistivity_rise_300K_percent_per_K": 0.35, "resistivity_77K_microohm_cm": 4.4, "resistivity_of_8nm_wire_along_best_of_three_axes_300K_microohm_cm": 42, "current_weighted_mean_free_path_300K_nm": 11, "drude_lifetime_300K_fs": 12, "electronic_thermal_conductivity_by_wiedemann_franz_300K_W_per_m_K": 34, "plasma_energy_eV": 4.3, "plasma_energy_by_axis_eV": {"a": 4.5, "c": 3.7}, "root_mean_square_fermi_speed_1e6_m_per_s": 0.77, "states_of_both_spins_at_fermi_level_per_eV_per_atom": 0.32, "electron_phonon_coupling_lambda": 0.33, "transport_electron_phonon_coupling": 0.32, "phonon_energy_below_which_half_of_the_transport_coupling_lies_meV": 11, "phonon_energy_below_which_half_of_the_resistivity_at_77K_lies_meV": 9.6}, "ground_state": {"method": "r²SCAN", "program": "dft", "energy_above_hull_meV_per_atom": 0, "magnetic_order": "none"}, "notes_on_the_results": {"notes": ["In μΩ cm, the resistivity is 1207 times the transport coupling, λ_tr, over the square of the plasma energy in eV, times 0.98 for how fully 300 K excites the phonons, and times 1.02 for the rest: the current favours the states that scatter least, and the bands change within kT of the Fermi level. The rise with temperature and the value at 77 K are by Ziman's formula, which at 77 K lay 10 to 80% above the full Boltzmann equation in our tests.", "The wire is a square one along a, the best of three directions at right angles, whose walls scatter every electron diffusely. Wires in other directions may differ: in our two tests on cubic metals, they gave up to 7% more in NiAl, and about twice as much in ReO₃.", "The mean free path isn't scaled to the converged plasma energy, and its convergence with the mesh for the Fermi surface wasn't checked. With an eighth of the points on the mesh for the Fermi surface, the resistivity comes out 1% higher, and the wire's differs by 1%. The full mesh's density of states is within 3% of the converged one. The phonons' own mesh wasn't refined. The phonons were calculated directly at none of the wavevectors that would double the primitive cell, so an instability there could be missed."]}, "run_times": {"this_property": ["r²SCAN single point, 2 runs (5 atoms): 7 s (75 k-points) and 18 s (600 k-points) on 4 vCPUs (Intel Xeon).", "r²SCAN relaxation (5 atoms, 288 k-points, 5 steps): 21 s on 4 vCPUs (Intel Xeon).", "r²SCAN DFPT electron–phonon coupling with its ground state, Boltzmann resistivity and Eliashberg equations (5 atoms, 243 k-points, 9-point q-mesh, 4,608-point fine k- and q-mesh): 59 min on 16 vCPUs (Intel Xeon).", "Together these used 16 vCPU-hours."]}}